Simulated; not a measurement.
{"material": "amorphous Ge₁₇Te₄₅Se₃₈", "nominal_atomic_percent": {"Ge": 17.0, "Se": 38.0, "Te": 45.0}, "how_its_cells_were_made": "A learned potential (a NEP) cooled 6 melts of about 100 atoms (starting temperature 1200 K) at 0.7 K/ps, under 0.3 GPa, and another, PET-MAD, annealed them. VASP, in r²SCAN+rVV10 without spin, then relaxed each glass's atoms and volume at 0 K. The melts were cooled under a load, which was chosen to bring six trial glasses near their measured densities. So fast a quench leaves more disorder than a real glass has, and the composition may really crystallise or unmix.", "cell": "Number 4 of 6. One cell's values scatter about the glass's.", "atoms_in_the_cell": {"Ge": 17, "Se": 38, "Te": 45}, "structure": {"method": "A learned potential's quench, last relaxed in r²SCAN+rVV10 by our DFT code.", "cubic_cell_side_angstrom": 14.842, "positions_angstrom": {"Ge": [[7.33, 2.3, 5.1], [13.38, 5.16, 13.49], [1.8, 1.03, 10.51], [4.1, 11.98, 14.81], [4.85, 5.49, 0.26], [5.95, 0.03, 14.81], [3.54, 2.73, 13.1], [3.91, 9.0, 0.84], [0.15, 7.76, 11.24], [11.9, 13.77, 5.94], [10.2, 4.08, 12.67], [3.99, 3.58, 9.53], [11.06, 13.39, 8.82], [6.45, 12.3, 12.18], [5.32, 6.62, 8.45], [7.25, 2.74, 13.76], [2.45, 7.94, 8.41]], "Se": [[0.6, 6.13, 12.93], [12.79, 0.78, 4.84], [11.84, 11.99, 4.41], [2.16, 3.96, 8.05], [5.77, 10.49, 0.8], [4.0, 14.11, 1.1], [7.21, 1.75, 1.08], [6.04, 4.36, 8.72], [11.77, 7.0, 13.58], [11.66, 2.2, 8.42], [7.41, 7.73, 8.27], [4.05, 1.22, 9.72], [9.34, 1.46, 4.19], [0.34, 6.9, 9.01], [13.88, 4.11, 0.69], [4.08, 12.41, 12.49], [11.85, 12.71, 0.53], [14.54, 12.94, 2.14], [7.35, 4.69, 5.17], [3.97, 7.37, 13.94], [13.17, 13.01, 7.77], [3.45, 7.81, 2.84], [7.54, 13.23, 14.13], [9.78, 14.12, 6.96], [7.01, 13.84, 10.43], [5.53, 1.31, 12.72], [2.18, 10.62, 0.45], [5.33, 1.9, 3.79], [3.73, 6.8, 6.69], [1.7, 1.29, 12.91], [3.43, 3.57, 0.47], [1.31, 9.7, 11.6], [6.62, 5.01, 13.54], [3.53, 4.57, 11.64], [8.96, 2.06, 12.28], [12.43, 3.61, 11.96], [4.83, 12.89, 4.84], [3.96, 7.53, 10.23]], "Te": [[2.67, 13.72, 7.47], [5.46, 6.26, 2.7], [2.04, 12.42, 3.26], [11.62, 0.54, 10.42], [0.15, 9.84, 5.84], [13.47, 9.75, 2.66], [9.1, 5.82, 10.98], [9.68, 4.81, 6.19], [7.14, 9.84, 11.75], [6.52, 12.5, 8.25], [9.31, 9.8, 13.75], [1.57, 4.55, 3.75], [12.29, 8.22, 11.43], [13.42, 0.3, 13.8], [5.01, 10.54, 9.39], [4.05, 1.67, 6.01], [6.85, 13.71, 3.65], [0.43, 3.15, 9.7], [13.5, 11.15, 12.07], [7.85, 8.01, 5.73], [6.77, 1.16, 7.33], [2.4, 10.46, 7.66], [0.79, 13.6, 5.49], [10.9, 12.4, 12.36], [0.03, 5.84, 5.53], [12.49, 6.37, 4.08], [10.87, 3.66, 3.98], [10.02, 4.46, 0.45], [1.48, 1.85, 4.52], [1.23, 13.4, 9.98], [11.26, 6.36, 9.48], [13.79, 1.93, 7.0], [9.57, 7.85, 2.84], [14.8, 0.56, 1.41], [8.2, 11.22, 3.79], [0.41, 13.15, 12.95], [11.8, 2.24, 0.96], [6.15, 10.3, 5.35], [12.84, 9.04, 7.29], [13.79, 7.16, 1.79], [10.92, 10.34, 1.5], [8.34, 7.54, 0.41], [10.08, 11.29, 9.9], [10.66, 10.22, 5.8], [10.36, 14.38, 1.77]]}}, "density": {"method": "The volume that VASP's r²SCAN+rVV10 gave after the learned potential's quench.", "known_error": "It was about 4% under the measured density in 32 chalcogenide glasses and films.", "g_per_cm3": 5.07}, "thermal_conductivity": {"method": "Calculated by the harmonic theory of Allen and Feldman, in r²SCAN+rVV10 without spin, by our plane-wave PAW DFT code. That relaxed the cell's atoms again at its volume, to 0.003 eV/Å, and found its force constants by perturbation theory, at 300 eV and Γ. They were interpolated to 4×4×4 wavevectors. The long-ranged forces of the Born charges are left out in this cell, where the filled and empty levels at that k-point, which may be a defect's, lie within 0.5 eV, and the levels there are smeared by 0.05 eV. A mode's diffusivity sums its couplings to the others by the heat flux, and we gave that sum's delta function a Gaussian's standard deviation of 0.31 meV, which is four spacings of the lower half of the modes. The modes have Bose–Einstein statistics, and the structure is frozen at every temperature. Anharmonicity, the long free paths of sound waves, any electrons' heat and a film's interfaces are left out.", "known_error": "It usually reads low, and it failed its check on changes. For about 35 chalcogenide glasses and films at room temperature, it gave a median of about 0.75 of the measured value, and 0.6 to 1.15 for eight in ten. Most bulk selenides read about 0.7, as did Ge₂Sb₂Te₅, the best-measured film, while one laboratory's films and two Te-rich glasses mostly read high. It followed the changes among bulk Ge–Ga–Se glasses, but among like tellurides it did worse than assuming none. Other temperatures are unchecked, and many such glasses soften or crystallise below 600 K.", "at_300_k_w_per_m_k": 0.132, "along_x_y_and_z_at_300_k_w_per_m_k": [0.13, 0.161, 0.105], "by_temperature_w_per_m_k": {"100 K": 0.124, "150 K": 0.128, "200 K": 0.13, "250 K": 0.131, "300 K": 0.132, "400 K": 0.132, "500 K": 0.133, "600 K": 0.133}}, "run_times": ["r²SCAN+rVV10 relaxation, perturbation theory and Allen–Feldman sums in our DFT code (100 atoms): 2,819 s on 16 vCPUs (AMD EPYC)."]}